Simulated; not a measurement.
{"film": "amorphous In–Nb oxide (In:Nb = 5:1)", "defect": "one added H", "series": "Added H atoms in amorphous In–Nb oxide (In:Nb = 5:1), from site to site", "method": "Plane-wave PAW DFT in our DFT code, at the one k-point (¼, ¼, ¼) and at the film's own fixed lattice. r²SCAN found the structures, with the middle of a smooth cutoff at 330 eV in the searches and then at 540 eV. HSE06, DD-PBE0 and HISS are single points at those structures, at 510 eV. DD-PBE0 has 1/ε∞ = 0.242 of exact exchange, by the film's calculated ε∞, and HISS is a double range-separated hybrid. An even number of electrons was relaxed without spin, and then tested for a lower magnetic state in r²SCAN, but in the hybrids' single points only at saddles with a narrow gap, and where Nb has about a fifth or more of r²SCAN's highest filled level. \"HSE06, relaxed\" is no single point, but has each structure converged again in HSE06. At each charge DFT relaxed starting structures about the site, and for a full shell that stayed there a learned potential proposed more. The lowest form at the site was taken, which needn't be the lowest in the cell. Where hops were searched, it then settled, step by step, into any lower minimum that it reaches with its electrons kept, either over less than 0.2 eV or, if that minimum is no hop away, by a way no higher than its lowest hop. Values are for the settled form unless they say otherwise. No search was made for single electrons on one or two Nb ions, which r²SCAN may not hold. H was searched throughout one sphere, of radius 3.5 Å about an O, so its forms lie at different places. At +1 it's a hydroxyl. At −1 it was searched as H⁻ on metal, and separately as a hydroxyl beside two electrons that metals trap within 4.2 Å of the H, and a level takes the lower of those in each method unless it says otherwise. That second search mostly began by drawing two metals together as the O between them made way, or by making room for a lone pair on any Sn, Sb or Ge. It had no learned potential, hops or settling, so how fast its form arises is unknown, and charge 0 wasn't started from it. A hop moves an O or H by over 1.5 Å to another site, or changes what an H is bonded to. It keeps any trapped electrons at every minimum and saddle on its way, and in r²SCAN has a barrier back of at least 0.15 eV. Its barrier is r²SCAN's highest saddle over the start, with no zero-point energy or correction for images. Where it has several, those within 0.1 eV of that one were tested too, and some lower ones, as where its prefactor is large. Its rate adds the waiting time over any of them that lengthens the wait by a quarter or more in some method. An untested one may still be the slowest. A rate is along that one way, and counts no time in any minimum but the start. A hop's end may fall further. A single hop may be undone, so these aren't the activation energies of diffusion. Climbing-image nudged elastic bands (NEBs) ran towards the likeliest neighbouring minima. A saddle was sought at each hump, and any that converged was relaxed down both sides, until saddles, or NEBs with no hump, joined the two ends, or a few rounds had run. The lowest hops found are given, with each sort of end in turn. Rates are from harmonic transition-state theory with quantum modes and no thermal expansion, times Skodje and Truhlar's tunnelling factor for a parabolic barrier. A prefactor is one saddle's rate divided by exp(−barrier/kT), so it includes the zero-point energy, which the barrier leaves out. Every method's rate has r²SCAN's prefactor, in which any other mode within 15 cm⁻¹ of zero counts as 15. The modes are the whole cell's, at the lower cutoff. Structures and charges are r²SCAN's. A metal counts as bonded to O and to H within 2.65 and 2.45 Å for In and 2.65 and 2.35 Å for Nb. A bond to O is broken or made if it passes that by 0.15 Å on both sides. Coordinates are in Å from the O, the vacant site, the H or the middle of two H.", "film's_making": "The film is modelled by 6 cubic and periodic cells of 160 atoms, with no surface and no hydrogen of their own. They're fully oxidised (In at +3, Nb at +5), so no cation dopes them, and they have no carriers. A learned potential cooled each from a melt, at 30 K/ps from 1,900 to 700 K, at no pressure. Its cations began mixed at random, and cells so small can't show whether they would separate. r²SCAN relaxed the cells to zero pressure, though a cube keeps a shear stress, mostly of 1 to 2 GPa, and aged them: it put a vacancy (neutral, and +2) or a proton at each O, or a hydride beside each metal atom, relaxed, undid that and relaxed again, and kept forms that were over 0.04 eV lower with no O–O or metal–metal bond. A wider search can still find lower ones. A sputtered or ALD film isn't made so, and its structure may differ.", "known_errors": "A random sample of defects was repeated, across some tens of amorphous oxides of In or Sn with various other cations. At the same structures, 55 r²SCAN barriers differed in VASP by 0.04 eV (root mean square; 5% of their mean). Against the RPA at the same structures, 227 barriers differed by 14% of their mean in r²SCAN, 8% in HSE06, 7% in DD-PBE0 and 18% in HISS (root mean squares). On average r²SCAN's were 7% lower, and HISS's 7% higher. The following tests are of the same methods in amorphous In–Ga–Zn oxides, and not in this film. At 34 sites r²SCAN's search was repeated with twice the effort and another seed. Of their 50 lowest barriers, 37 stayed within 0.05 eV. The rest moved by a median of 24%, and three several-fold, mostly as the defect began in another form. At the full cutoff and with opposite finite differences, 12 hops' r²SCAN prefactors moved by 0.08 of a decade (root mean square; 20%), but the harmonic approximation itself wasn't tested. Converged again in cells eight times as large, in r²SCAN at the lower cutoff, 61 barriers moved by 0.10 eV (root mean square; 12% of their mean), and most where the defect rearranges the film widely. Nine more had saddles whose filled level lay over r²SCAN's conduction edge or within 0.3 eV of it, and at least four of those ionised. Even with their electrons kept at the defect, the nine fell by 25% on average (17% in HSE06 at those structures), and two by over 75%. ", "lab_check": "Nothing that this method gives for defects in this film has been checked against measurements. Against six measured amorphous oxides with Sn or Mg, HSE06's gaps were on average 31% too narrow, and HISS's and DD-PBE0's 12 and 15% off (root mean squares). What follows is of the same method in oxides of In, Ga and Zn alone. We found no measurement of single hops in a film, or of H⁻'s, so only H⁺'s long-range diffusion was tested. For H⁺ in crystalline In₂O₃, HSE06's diffusivity at 450 °C was 6 times the measured one, within our bar of 30 times, but its activation energy was 44% (0.21 eV) too high, which misses our bar of 25%. In amorphous InGaZnO₄, HSE06's diffusivity (a geometric mean of eight cells) was off from four measured ones by a factor of 12 (from the logarithms' root mean square), within the bar of 30, being about 12 times too low at 100 °C and 19 times too high at 400. Its activation energy was 54% (0.44 eV) over the slope through those four, which misses the bar of 25%, and the other methods' were 46 to 68% over. The search was widened after the first comparison, in which HSE06 had a factor of 14 and 61%. The four are from one study, by way of a later paper's figure, of films rich in H whose ratio we took to be 1:1:1, and don't lie on one line: deuterium's slope up to 200 °C is 0.89 eV, and H's from 300 °C is 1.29. In crystalline ZnO, where we set no bar as measured slopes disagree, HSE06's diffusivity at 300 °C was about 85 times two measured ones, which traps may lower. Models of films' anneals and transistors' drift that were built on like calculations have missed their tests against measurements.", "cell": {"atoms": "In50 Nb10 O100", "side_Å": 12.79, "film's_density_g/cm³": 6.45}, "site": "cell 5, site 85, an O that was chosen at random, apart from its cell's others", "charges": [{"charge": "+1", "start": {"hydrogen_is": "a hydroxyl", "hydrogen": [{"nearest_O_Å": 0.978, "next_O_Å": 2.07, "between_those_O_Å": 2.98, "nearest_O's_metals": "In at 2.25 Å (6 O), In at 2.31 Å (6 O), In at 2.38 Å (6 O)", "Bader_charge_e": 0.58}]}, "search": "20 relaxations at neighbouring places, 30 NEBs and 34 saddles, after pooling with another search in this cell", "hops": [{"hop": "the proton moves to another O", "saddles_on_the_way": 1, "H_moves_Å": [1.25], "film's_change": {"furthest_move": "O by 0.26 Å"}, "saddle": {"its_unstable_mode_moves_most": "H", "hydrogen": [{"nearest_O_Å": 1.191, "next_O_Å": 1.32, "between_those_O_Å": 2.5, "nearest_O's_metals": "In at 2.16 Å (6 O), In at 2.19 Å (6 O), In at 2.34 Å (6 O)", "Bader_charge_e": 0.6}], "atoms_within_3.5_Å_of_the_moving_H_xyz": "H 0.00 0.00 0.00; O -0.85 -0.43 -0.71; O 0.89 0.31 0.93; In -2.41 -0.33 0.77; In -0.52 -2.59 -0.64; In 2.67 -0.58 0.06; In 0.39 -1.19 2.59; O -1.02 -2.34 1.35; O 0.64 3.00 -0.06; In 1.23 2.19 -1.85; O -2.39 1.79 0.93; O 0.49 0.77 -3.03; O 1.73 -2.56 -0.79; O -1.55 -0.15 2.81; In -1.13 -0.57 -3.03; O 2.07 -2.05 1.67; O -1.42 2.57 -1.65; Nb -1.33 3.11 0.20; O 3.02 1.32 -1.00; In 1.56 2.49 1.80", "imaginary_wavenumber_cm⁻¹": 1027}, "end": {"hydrogen_is": "a hydroxyl", "hydrogen": [{"nearest_O_Å": 0.979, "next_O_Å": 2.15, "between_those_O_Å": 3.02, "nearest_O's_metals": "In at 2.19 Å (6 O), In at 2.23 Å (6 O), In at 2.25 Å (6 O)", "Bader_charge_e": 0.59}]}, "end_over_the_start_eV": {"r²SCAN": 0.26, "HSE06": 0.31, "DD-PBE0": 0.31, "HISS": 0.36}, "barrier_eV": {"r²SCAN": 0.45, "HSE06": 0.51, "DD-PBE0": 0.51, "HISS": 0.64, "HSE06, relaxed": 0.5}, "barrier's_range_across_methods": {"eV": 0.19, "percent_of_their_mean": 37}, "zero-point_change_eV": -0.14, "rates": {"100 °C": {"prefactor_THz": 810.0, "log10_of_the_rate_per_second": {"r²SCAN": 8.9, "HSE06": 8.0, "DD-PBE0": 8.0, "HISS": 6.3, "HSE06, relaxed": 8.2}, "range_in_decades": 2.6, "H's_rate_over_D's": 3.7}, "250 °C": {"prefactor_THz": 230.0, "log10_of_the_rate_per_second": {"r²SCAN": 10.1, "HSE06": 9.5, "DD-PBE0": 9.5, "HISS": 8.2, "HSE06, relaxed": 9.6}, "range_in_decades": 1.8, "H's_rate_over_D's": 2.7}, "400 °C": {"prefactor_THz": 120.0, "log10_of_the_rate_per_second": {"r²SCAN": 10.7, "HSE06": 10.3, "DD-PBE0": 10.3, "HISS": 9.3, "HSE06, relaxed": 10.4}, "range_in_decades": 1.4, "H's_rate_over_D's": 2.2}}, "notes": ["At the end, relaxing in HSE06 led to another structure, with a move of 0.7 Å, so that has no value."]}, {"hop": "the proton moves to another O", "saddles_on_the_way": 2, "at_the_highest": "H turns on its O", "H_moves_Å": [3.06], "film's_change": {"furthest_move": "O by 0.86 Å", "move_over_0.5_Å": "1 O", "bonds_broken": "1 In–O", "bonds_made": "1 In–O"}, "saddle": {"its_unstable_mode_moves_most": "H", "hydrogen": [{"nearest_O_Å": 0.959, "next_O_Å": 2.33, "between_those_O_Å": 2.84, "nearest_O's_metals": "In at 2.15 Å (6 O), In at 2.15 Å (6 O)", "Bader_charge_e": 0.5}], "atoms_within_3.5_Å_of_the_moving_H_xyz": "H 0.00 0.00 0.00; O -0.76 0.28 0.51; In 1.31 -1.25 -1.38; O 0.53 -2.24 0.35; In 0.03 2.25 0.83; In -1.18 -1.60 1.47; O 1.36 0.73 -2.09; O 2.11 1.86 0.56; O -0.88 2.55 -1.15; O 1.70 -0.45 2.39; In -0.45 1.65 -2.96", "imaginary_wavenumber_cm⁻¹": 467}, "end": {"hydrogen_is": "a hydroxyl", "hydrogen": [{"nearest_O_Å": 1.001, "next_O_Å": 1.64, "between_those_O_Å": 2.64, "nearest_O's_metals": "In at 2.19 Å (6 O), Nb at 2.27 Å (6 O), In at 2.36 Å (7 O)", "Bader_charge_e": 0.59}]}, "end_over_the_start_eV": {"r²SCAN": 0.02, "HSE06": 0.01, "DD-PBE0": 0.02, "HISS": 0.03, "HSE06, relaxed": -0.01}, "barrier_eV": {"r²SCAN": 0.86, "HSE06": 0.88, "DD-PBE0": 0.89, "HISS": 0.89, "HSE06, relaxed": 0.88}, "barrier's_range_across_methods": {"eV": 0.03, "percent_of_their_mean": 3}, "zero-point_change_eV": -0.03, "rates": {"100 °C": {"prefactor_THz": 15.0, "log10_of_the_rate_per_second": {"r²SCAN": 1.5, "HSE06": 1.3, "DD-PBE0": 1.2, "HISS": 1.1, "HSE06, relaxed": 1.3}, "range_in_decades": 0.4, "H's_rate_over_D's": 1.5}, "250 °C": {"prefactor_THz": 13.0, "log10_of_the_rate_per_second": {"r²SCAN": 4.8, "HSE06": 4.6, "DD-PBE0": 4.6, "HISS": 4.5, "HSE06, relaxed": 4.6}, "range_in_decades": 0.3, "H's_rate_over_D's": 1.4}, "400 °C": {"prefactor_THz": 13.0, "log10_of_the_rate_per_second": {"r²SCAN": 6.6, "HSE06": 6.5, "DD-PBE0": 6.5, "HISS": 6.4, "HSE06, relaxed": 6.5}, "range_in_decades": 0.2, "H's_rate_over_D's": 1.4}}}, {"hop": "the proton moves to another O", "saddles_on_the_way": 2, "H_moves_Å": [1.81], "film's_change": {"furthest_move": "In by 1.34 Å", "move_over_0.5_Å": "3 In and 3 O", "bonds_broken": "4 In–O", "bonds_made": "5 In–O"}, "saddle": {"its_unstable_mode_moves_most": "H", "hydrogen": [{"nearest_O_Å": 1.177, "next_O_Å": 1.3, "between_those_O_Å": 2.42, "nearest_O's_metals": "Nb at 1.98 Å (5 O), In at 2.39 Å (5 O), In at 2.50 Å (6 O)", "Bader_charge_e": 0.61}], "atoms_within_3.5_Å_of_the_moving_H_xyz": "H 0.00 0.00 0.00; O -0.20 1.06 -0.48; O 0.40 -0.83 0.92; In 0.95 1.11 1.74; Nb -2.06 1.55 -0.02; O 2.47 -0.23 -1.17; In 1.92 -1.99 -0.21; O -1.23 1.61 1.93; O -1.89 -2.06 -1.26; In -0.27 1.24 -2.86; O -2.26 1.21 -1.98; O -3.22 0.30 0.58; O -0.34 -0.74 -3.25; In -0.36 -2.53 2.26", "imaginary_wavenumber_cm⁻¹": 977}, "end": {"hydrogen_is": "a hydroxyl", "hydrogen": [{"nearest_O_Å": 0.978, "next_O_Å": 2.18, "between_those_O_Å": 2.82, "nearest_O's_metals": "Nb at 2.08 Å (5 O), In at 2.50 Å (5 O), In at 2.52 Å (6 O)", "Bader_charge_e": 0.61}]}, "end_over_the_start_eV": {"r²SCAN": 0.79, "HSE06": 0.79, "DD-PBE0": 0.79, "HISS": 0.85, "HSE06, relaxed": 0.78}, "barrier_eV": {"r²SCAN": 0.99, "HSE06": 1.01, "DD-PBE0": 1.02, "HISS": 1.16, "HSE06, relaxed": 1.01}, "barrier's_range_across_methods": {"eV": 0.17, "percent_of_their_mean": 16}, "zero-point_change_eV": -0.12, "rates": {"100 °C": {"prefactor_THz": 520.0, "log10_of_the_rate_per_second": {"r²SCAN": 1.3, "HSE06": 1.0, "DD-PBE0": 0.9, "HISS": -0.9, "HSE06, relaxed": 1.1}, "range_in_decades": 2.2, "H's_rate_over_D's": 4.3}, "250 °C": {"prefactor_THz": 150.0, "log10_of_the_rate_per_second": {"r²SCAN": 4.6, "HSE06": 4.4, "DD-PBE0": 4.3, "HISS": 3.0, "HSE06, relaxed": 4.5}, "range_in_decades": 1.6, "H's_rate_over_D's": 2.9}, "400 °C": {"prefactor_THz": 81.0, "log10_of_the_rate_per_second": {"r²SCAN": 6.5, "HSE06": 6.3, "DD-PBE0": 6.3, "HISS": 5.3, "HSE06, relaxed": 6.4}, "range_in_decades": 1.2, "H's_rate_over_D's": 2.3}}}, {"hop": "the proton moves to another O", "saddles_on_the_way": 2, "H_moves_Å": [3.59], "film's_change": {"furthest_move": "O by 0.91 Å", "move_over_0.5_Å": "1 O", "bonds_broken": "1 In–O", "bonds_made": "1 In–O"}, "saddle": {"its_unstable_mode_moves_most": "H", "hydrogen": [{"nearest_O_Å": 1.219, "next_O_Å": 1.27, "between_those_O_Å": 2.43, "nearest_O's_metals": "In at 2.13 Å (5 O), In at 2.16 Å (5 O), In at 2.27 Å (6 O)", "Bader_charge_e": 0.58}], "atoms_within_3.5_Å_of_the_moving_H_xyz": "H 0.00 0.00 0.00; O 0.85 0.88 0.03; O -1.16 -0.50 -0.16; In -1.26 1.65 0.32; In -0.02 -1.71 -1.63; O 0.68 -1.11 2.08; In 2.33 -0.05 1.26; O 0.25 0.20 -2.67; O -0.93 1.34 2.39; In 1.40 1.78 -1.86; O 1.89 -2.25 -0.79; O -0.57 -3.09 0.01; In -2.21 -2.14 0.96; O -2.14 1.88 -1.63; Nb -0.45 -0.16 3.34", "imaginary_wavenumber_cm⁻¹": 1150}, "end": {"hydrogen_is": "a hydroxyl", "hydrogen": [{"nearest_O_Å": 0.972, "next_O_Å": 2.4, "between_those_O_Å": 2.85, "nearest_O's_metals": "In at 2.26 Å (6 O), In at 2.27 Å (5 O), In at 2.30 Å (6 O)", "Bader_charge_e": 0.55}]}, "end_over_the_start_eV": {"r²SCAN": 0.77, "HSE06": 0.84, "DD-PBE0": 0.84, "HISS": 0.94, "HSE06, relaxed": 0.79}, "barrier_eV": {"r²SCAN": 1.11, "HSE06": 1.14, "DD-PBE0": 1.14, "HISS": 1.21, "HSE06, relaxed": 1.13}, "barrier's_range_across_methods": {"eV": 0.1, "percent_of_their_mean": 8}, "zero-point_change_eV": -0.12, "rates": {"100 °C": {"prefactor_THz": 470.0, "log10_of_the_rate_per_second": {"r²SCAN": -0.4, "HSE06": -0.7, "DD-PBE0": -0.8, "HISS": -1.7, "HSE06, relaxed": -0.7}, "range_in_decades": 1.3, "H's_rate_over_D's": 5.7}, "250 °C": {"prefactor_THz": 110.0, "log10_of_the_rate_per_second": {"r²SCAN": 3.3, "HSE06": 3.1, "DD-PBE0": 3.0, "HISS": 2.4, "HSE06, relaxed": 3.1}, "range_in_decades": 0.9, "H's_rate_over_D's": 3.3}, "400 °C": {"prefactor_THz": 54.0, "log10_of_the_rate_per_second": {"r²SCAN": 5.4, "HSE06": 5.2, "DD-PBE0": 5.2, "HISS": 4.7, "HSE06, relaxed": 5.2}, "range_in_decades": 0.7, "H's_rate_over_D's": 2.5}}}]}, {"charge": "−1", "start": {"hydrogen_is": "H on metal", "hydrogen": [{"nearest_O_Å": 2.497, "its_metals": "In at 1.75 Å (4 O), In at 2.13 Å (6 O)", "Bader_charge_e": -0.4}]}, "search": "43 relaxations at neighbouring places, 25 NEBs and 30 saddles", "ionising": "It can give electrons to the conduction band, as it becomes a hydroxyl. In r²SCAN the lowest such way found has its top 1.51 eV over the start. That is only an upper bound, and has no rate, since the band lies well over its true edge at this k-point.", "hops": [{"hop": "H moves among the metals", "saddles_on_the_way": 4, "H_moves_Å": [2.14], "film's_change": {"furthest_move": "In by 1.69 Å", "move_over_0.5_Å": "2 In and 13 O", "bonds_broken": "8 In–O", "bonds_made": "10 In–O and 2 Nb–O"}, "saddle": {"its_unstable_mode_moves_most": "H", "hydrogen": [{"nearest_O_Å": 2.543, "its_metals": "In at 1.82 Å (6 O)", "Bader_charge_e": -0.43}], "atoms_within_3.5_Å_of_the_moving_H_xyz": "H 0.00 0.00 0.00; In 0.24 1.78 0.29; O 2.00 0.89 -1.30; O 1.35 -2.27 -0.12; O -0.44 -1.08 -2.39; O -1.35 1.41 1.84; Nb 2.39 -0.88 -0.89; O -0.42 2.18 -1.69; O 0.19 -1.17 2.66; O 1.53 1.56 1.95; In -2.24 1.30 -1.50; O -2.96 -0.26 -0.42; In -1.94 -2.17 -1.53; In 0.05 0.98 3.28; O 3.15 -0.78 1.11", "imaginary_wavenumber_cm⁻¹": 219}, "end": {"hydrogen_is": "H on metal", "hydrogen": [{"nearest_O_Å": 2.372, "its_metals": "In at 1.83 Å (4 O), In at 1.85 Å (5 O)", "Bader_charge_e": -0.4}]}, "end_over_the_start_eV": {"r²SCAN": 0.41, "HSE06": 0.53, "DD-PBE0": 0.53, "HISS": 0.58, "HSE06, relaxed": 0.52}, "barrier_eV": {"r²SCAN": 1.02, "HSE06": 1.16, "DD-PBE0": 1.16, "HISS": 1.3, "HSE06, relaxed": 1.17}, "barrier's_range_across_methods": {"eV": 0.29, "percent_of_their_mean": 25}, "zero-point_change_eV": -0.08, "other_saddles_that_slow_it": [{"over_r²SCAN's_highest_eV": {"r²SCAN": -0.05, "HSE06": -0.05, "DD-PBE0": -0.06, "HISS": -0.02}, "imaginary_wavenumber_cm⁻¹": 185, "zero-point_change_eV": -0.08, "prefactor_THz": {"100 °C": 13.0, "250 °C": 8.2, "400 °C": 6.6}}], "rates": {"100 °C": {"prefactor_THz": 46.0, "log10_of_the_rate_per_second": {"r²SCAN": -0.3, "HSE06": -2.3, "DD-PBE0": -2.2, "HISS": -4.4, "HSE06, relaxed": -2.3}, "range_in_decades": 4.1, "H's_rate_over_D's": 1.4}, "250 °C": {"prefactor_THz": 30.0, "log10_of_the_rate_per_second": {"r²SCAN": 3.3, "HSE06": 1.9, "DD-PBE0": 2.0, "HISS": 0.4, "HSE06, relaxed": 1.9}, "range_in_decades": 2.9, "H's_rate_over_D's": 1.3}, "400 °C": {"prefactor_THz": 24.0, "log10_of_the_rate_per_second": {"r²SCAN": 5.4, "HSE06": 4.3, "DD-PBE0": 4.3, "HISS": 3.1, "HSE06, relaxed": 4.3}, "range_in_decades": 2.3, "H's_rate_over_D's": 1.2}}, "notes": ["Its rates, and H's over D's (in r²SCAN), count the other saddle given too, while the barrier and the prefactor beside them are those of r²SCAN's highest alone. A height over it is from single points at both saddles, as the search left them, with spin tested only at a narrow gap. Relaxed HSE06 takes HSE06's."]}, {"hop": "H moves among the metals", "saddles_on_the_way": 2, "at_the_highest": "a rearrangement on the way", "H_moves_Å": [4.5], "film's_change": {"furthest_move": "In by 1.67 Å", "move_over_0.5_Å": "1 In and 3 O", "bonds_broken": "4 In–O", "bonds_made": "6 In–O and 1 Nb–O"}, "saddle": {"its_unstable_mode_moves_most": "In", "hydrogen": [{"nearest_O_Å": 2.385, "its_metals": "In at 1.94 Å (5 O), In at 2.33 Å (6 O)", "Bader_charge_e": -0.44}], "atoms_within_3.5_Å_of_the_moving_H_xyz": "H 0.00 0.00 0.00; In -1.68 0.50 0.84; In 1.11 2.01 -0.38; O -1.93 -0.39 -1.34; O -0.23 1.94 1.45; O 1.30 -1.09 1.98; In -0.52 -1.93 -1.77; O 0.14 1.79 -2.18; O -1.62 -1.39 2.15; In 1.21 1.08 2.66; O 2.53 1.51 1.11; O -1.37 -2.84 -0.18; O 2.26 -2.09 -0.91; In -1.96 1.53 -2.19; O 2.70 0.88 -1.84; O 0.71 -1.10 -3.14; O -2.71 2.16 -0.13", "imaginary_wavenumber_cm⁻¹": 82}, "end": {"hydrogen_is": "H on metal", "hydrogen": [{"nearest_O_Å": 2.261, "its_metals": "In at 1.81 Å (5 O), In at 2.06 Å (5 O)", "Bader_charge_e": -0.42}]}, "end_over_the_start_eV": {"r²SCAN": 0.33, "HSE06": 0.43, "DD-PBE0": 0.42, "HISS": 0.54, "HSE06, relaxed": 0.38}, "barrier_eV": {"r²SCAN": 1.18, "HSE06": 1.27, "DD-PBE0": 1.27, "HISS": 1.39, "HSE06, relaxed": 1.24}, "barrier's_range_across_methods": {"eV": 0.2, "percent_of_their_mean": 16}, "zero-point_change_eV": -0.08, "other_saddles_that_slow_it": [{"over_r²SCAN's_highest_eV": {"r²SCAN": -0.02, "HSE06": -0.14, "DD-PBE0": -0.14, "HISS": -0.23}, "imaginary_wavenumber_cm⁻¹": 164, "zero-point_change_eV": -0.01, "prefactor_THz": {"100 °C": 4.1, "250 °C": 4.1, "400 °C": 4.2}}], "rates": {"100 °C": {"prefactor_THz": 190.0, "log10_of_the_rate_per_second": {"r²SCAN": -3.2, "HSE06": -3.1, "DD-PBE0": -3.0, "HISS": -4.5, "HSE06, relaxed": -2.8}, "range_in_decades": 1.7, "H's_rate_over_D's": 1.3}, "250 °C": {"prefactor_THz": 120.0, "log10_of_the_rate_per_second": {"r²SCAN": 1.3, "HSE06": 1.5, "DD-PBE0": 1.5, "HISS": 0.7, "HSE06, relaxed": 1.7}, "range_in_decades": 1.0, "H's_rate_over_D's": 1.2}, "400 °C": {"prefactor_THz": 97.0, "log10_of_the_rate_per_second": {"r²SCAN": 3.8, "HSE06": 4.0, "DD-PBE0": 4.0, "HISS": 3.5, "HSE06, relaxed": 4.2}, "range_in_decades": 0.7, "H's_rate_over_D's": 1.2}}, "notes": ["Its rates, and H's over D's (in r²SCAN), count the other saddle given too, while the barrier and the prefactor beside them are those of r²SCAN's highest alone. A height over it is from single points at both saddles, as the search left them, with spin tested only at a narrow gap. Relaxed HSE06 takes HSE06's."]}]}], "note_on_the_runs": "A run of rough relaxations has up to four, with the time of all and the steps of the longest.", "run_times": ["rough r²SCAN relaxations of a search, in our DFT code, 17 runs (161 atoms): 219 to 3,177 s each on 4 vCPUs (AMD EPYC, Intel Xeon).", "rough r²SCAN bands, with their saddles and descents, in our DFT code, 55 runs (161 atoms): 177 to 3,884 s each on 4 vCPUs (AMD EPYC, AMD EPYC 9755, Intel Xeon).", "r²SCAN saddle search and single point, in our DFT code, 8 runs (161 atoms): 347 to 1,311 s each on 8 vCPUs (AMD EPYC 9755, Intel Xeon).", "a rough r²SCAN saddle and its descents, in our DFT code (161 atoms): 427 s on 4 vCPUs (AMD EPYC 9755).", "single points in HSE06, DD-PBE0, HISS, with the search for lower states, in our DFT code, 12 runs (161 atoms): 41 to 70 s each on one H100.", "HSE06 saddle search and single point, in our DFT code, 6 runs (161 atoms): 31 to 36 s each on one H100.", "r²SCAN relaxation and single point, in our DFT code, 6 runs (161 atoms): 291 to 754 s each on 8 vCPUs (Intel Xeon).", "HSE06 relaxation and single point, in our DFT code, 6 runs (161 atoms): 23 to 31 s each on one H100.", "the whole cell's rough r²SCAN force constants, by finite differences, in our DFT code, 10 runs (161 atoms): 160 to 215 s each on one H100.", "single points in r²SCAN, HSE06, DD-PBE0, HISS, with the search for lower states, in our DFT code, 4 runs (161 atoms): 53 to 73 s each on one H100."]}